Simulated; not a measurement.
{"formula": "Ta2Mn3Si", "space_group": "P6_3/mmc", "property": "orbital make-up of the electronic states", "method": {"name": "r²SCAN, with Löwdin's projections of the states", "program": "our DFT code", "known_error": "In our tests on 61 crystals, our DFT code and VASP agreed within 0.05 eV on a centre and 1 point on a share nine times in ten, but another choice of orbitals often changes a share by 10 to 60% of itself, and typically moves a centre by 0.1 eV, or by 0.3 for an early metal's d and 0.7 for a metal's p."}, "notes": ["Our DFT code projects the states on free atoms' orbitals, made orthogonal by Löwdin's method, and our own script averages over energy, so counts and shares are approximate.", "A shell's centre is the mean energy of the middle 80% of its filled states, over all its element's atoms, and its marks are the means around their 10% and 90% points. Its count includes its share of the bonds, so a formally empty shell has one too.", "Energies are from the Fermi level, and states are counted down to −12 eV, or −17 for Ta 5d and Si 3p. A shell may have gaps between its marks, so its centre is a mean and needn't be a level. Weight in a distant band can pull a mark far out, and the centre too.", "Densities of states are of both spins, and are converged to about 5%, except beside narrow peaks and in dips. Those at the Fermi level are averaged over about 0.1 eV, so beside a steep edge they take in its tail.", "The rest of the states lies in shells that aren't named, such as most elements' outer s, or in no orbital, as between the atoms. Most metals' empty p shells aren't projected on, so their neighbours' counts and shares take in part of that weight.", "These states are calculated without spin–orbit coupling, which would split Ta 5d.", "The remaining notes are on the crystal's structure and ground state.", "r²SCAN can give a metal moments that are too large, or that the real one lacks, and can choose the wrong order."], "structure": {"cell": {"a": 4.895, "c": 7.795}, "sites": [["Ta", "4f", "1/3", "2/3", 0.0641], ["Mn", "6h", 0.8296, 0.6592, 0.25], ["Si", "2a", 0, 0, 0]], "relaxed_in": "r²SCAN", "starting_structure": "a calculated one, made by putting other elements into a structure from the Materials Project or the Crystallography Open Database and relaxing it with the learned potential PET-OMat"}, "values": {"filled_shells": {"Ta 5d": {"electrons_per_atom": 4.1, "centre_eV": -2.41, "lower_mark_eV": -5.1, "upper_mark_eV": -0.7}, "Mn 3d": {"electrons_per_atom": 5.9, "centre_eV": -2.01, "lower_mark_eV": -4.1, "upper_mark_eV": -0.6}, "Si 3p": {"electrons_per_atom": 3.1, "centre_eV": -4.14, "lower_mark_eV": -6.3, "upper_mark_eV": -1.3}}, "states_at_the_fermi_level_per_eV_per_atom": 0.74, "mean_states_per_eV_per_atom_in_ranges_from_the_fermi_level": {"−1.5 to 0 eV": 1.18, "−0.3 to 0 eV": 0.68, "0 to 0.3 eV": 0.65, "0 to 1.5 eV": 0.65}, "shares_at_the_fermi_level_percent": {"Mn 3d": 51, "Ta 5d": 29, "Si 3p": 5, "the rest": 14}, "states_at_the_fermi_level_per_eV_per_atom_of_its_element": {"Ta 5d": 0.65, "Mn 3d": 0.76, "Si 3p": 0.22}}, "ground_state": {"method": "r²SCAN", "program": "our DFT code", "energy_above_hull_meV_per_atom": 0, "magnetic_order": "antiferromagnetic"}, "notes_on_the_results": {"notes": ["Within 1.5 eV of the Fermi level the density of states, per eV and atom and averaged over about 0.1 eV, is highest (1.77) at −1.00 eV. Within 1.5 eV of the Fermi level it is lowest (0.42) at +0.55 eV."]}, "run_times": {"this_property": ["Our DFT code, r²SCAN single point with density of states (12 atoms, 405 k-points, 2,304-point k-mesh for the density of states, spin-polarised): 54 s on 16 vCPUs (AMD EPYC)."]}}